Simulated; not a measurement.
{"formula": "Ba3Sr4O7", "space_group": "Immm", "property": "electronic permittivity and Born charges", "method": {"name": "HSE06 perturbation theory, with the ions held, on the structure from r²SCAN", "program": "dft", "known_error": "In our tests of HSE06 on 19 crystals without moments, the electronic permittivity was typically 2% from the measured one, and at worst 35% too low."}, "notes": ["The indices and the reflectance, at normal incidence, hold well below the gap and above the vibrations, and the polarisability is by Clausius and Mossotti's relation. A single permittivity is a mean over directions, and the single index and the reflectance follow from the mean electronic permittivity. The principal indices are listed lowest first, and the birefringence is their spread.", "Tensors have x along a and y in the plane of a and b, and a Born tensor is that of the atom at its site's listed position, with a row for each direction of the field. An element's sites are numbered in the structure's order.", "The structure's stability wasn't tested in HSE06.", "The remaining notes are on the crystal's structure and ground state.", "The gap in r²SCAN is typically 20 to 30% too narrow, by our tests."], "structure": {"cell": {"a": 3.763, "b": 5.336, "c": 26.466}, "sites": [["Ba", "2a", 0, 0, 0], ["Ba", "4i", 0, 0, 0.1451], ["Sr", "4i", 0, 0, 0.2852], ["Sr", "4i", 0, 0, 0.4282], ["O", "2d", 0.5, 0, 0.5], ["O", "4j", 0.5, 0, 0.0735], ["O", "4j", 0.5, 0, 0.2221], ["O", "4j", 0.5, 0, 0.3597]], "relaxed_in": "r²SCAN", "starting_structure": "a calculated one from the Materials Project"}, "values": {"electronic_permittivity": 3.51, "refractive_index": 1.87, "principal_refractive_indices": [1.871, 1.871, 1.878], "birefringence": 0.007, "reflectance_below_the_gap": 0.092, "electronic_polarisability_Å3_per_formula_unit": 28.9, "electronic_permittivity_tensor": [[3.5, 0, 0], [0, 3.53, 0], [0, 0, 3.5]], "born_charges_e": [{"site": "Ba1", "mean": 2.67, "tensor": [[2.61, 0, 0], [0, 2.71, 0], [0, 0, 2.71]]}, {"site": "Ba2", "mean": 2.67, "tensor": [[2.6, 0, 0], [0, 2.72, 0], [0, 0, 2.69]]}, {"site": "Sr1", "mean": 2.42, "tensor": [[2.47, 0, 0], [0, 2.36, 0], [0, 0, 2.42]]}, {"site": "Sr2", "mean": 2.39, "tensor": [[2.43, 0, 0], [0, 2.41, 0], [0, 0, 2.35]]}, {"site": "O1", "mean": -2.5, "tensor": [[-2.32, 0, 0], [0, -2.88, 0], [0, 0, -2.3]]}, {"site": "O2", "mean": -2.58, "tensor": [[-2.73, 0, 0], [0, -2.24, 0], [0, 0, -2.76]]}, {"site": "O3", "mean": -2.49, "tensor": [[-2.58, 0, 0], [0, -2.28, 0], [0, 0, -2.59]]}, {"site": "O4", "mean": -2.51, "tensor": [[-2.33, 0, 0], [0, -2.88, 0], [0, 0, -2.31]]}]}, "ground_state": {"method": "r²SCAN", "program": "dft", "energy_above_hull_meV_per_atom": 36, "magnetic_order": "none"}, "run_times": {"this_property": ["HSE06 single point (14 atoms, 25 k-points): 15 s on 16 vCPUs (AMD EPYC).", "HSE06 DFPT permittivity and Born charges with their ground state (14 atoms, 25 k-points): 4.7 min on 16 vCPUs (AMD EPYC).", "Together these used 80 vCPU-minutes."]}}